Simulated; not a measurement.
{"formula": "MgHfGa", "space_group": "P6_3/mmc", "property": "optical response and colour of a metal", "method": {"name": "r²SCAN", "program": "dft", "known_error": "In our tests on 21 metals, its reflectance near 633 nm missed the measured one by 4 percentage points in the median, but by 19 to 28 in copper, TiN and AuAl₂, and in an earlier test by 38 in VN."}, "notes": ["The spectrum is that of independent particles, without local fields or spin–orbit coupling. The free electrons' damping isn't calculated, but taken as 0.1 eV. The transitions between bands are smeared by 0.1 eV, and their lifetimes, which would smooth peaks and dips, are left out.", "A reflectance is a flat surface's at normal incidence, and the colour is that of its mirror reflection in daylight. They and ε are means over polarisations. The film is free-standing and has that mean ε, and the sunlight is AM1.5G. The sphere is far smaller than the wavelength, and a value for a range is a mean over photon energy. The dip is the lowest clear local minimum from 390 to 750 nm, and its place is only rough.", "The lowest plasmon is taken as the first energy at which ε₁ rises through zero with an ε₂ under 2, or under 5 if that zero is sharp. The strongest peak of energy loss can lie far higher. Over 8 eV ε₁ often grazes zero, so the plasmon can be many eV wide, and another zero could have counted. Its energy hasn't been tested against measurement."], "values": {"unscreened_plasma_energy_of_free_electrons_eV": 3.67, "least_unscreened_plasma_energy_over_polarisations_eV": 2.47, "polarisation_of_plasmon_and_onset": "along c", "lowest_plasmon_eV": 15.13, "interband_onset_eV": null, "reflectance_percent": {"450 nm": 57, "550 nm": 51, "633 nm": 50, "650 nm": 50}, "permittivity_at_633_nm": {"ε1": 7.0, "ε2": 19}, "dip_in_reflectance": {"wavelength_nm": 610, "reflectance_percent": 49}, "interband_ε2": {"0.5 eV": 24, "0.75 eV": 20, "1 eV": 34, "1.25 eV": 29, "1.5 eV": 23, "2 eV": 19, "3 eV": 16, "5 eV": 12}, "colour_CIELAB": {"L*": 77, "a*": 0, "b*": -5, "C*": 5}, "sunlight_absorbed_by_an_opaque_piece_percent": 45, "daylight_through_a_10_nm_film_percent": 20, "width_of_hyperbolic_range_eV": 0.0, "absorption_of_a_small_sphere_in_water_um2_per_um3": {"400 to 700 nm": 12, "700 to 1350 nm": 4.6}, "mean_interband_ε2_from_800_to_2500_nm": 26}, "structure": {"cell": {"a": 4.55, "c": 6.199}, "sites": [["Mg", "2c", "1/3", "2/3", 0.25], ["Hf", "2a", 0, 0, 0], ["Ga", "2d", "1/3", "2/3", 0.75]], "relaxed_in": "r²SCAN", "starting_structure": "a calculated one from the Alexandria database"}, "ground_state": {"method": "r²SCAN", "program": "dft", "energy_above_hull_meV_per_atom": 132, "magnetic_order": "none"}, "notes_on_the_results": {"notes": ["The free electrons' plasma energy is 3.67 eV (2.5 across c and 5.3 along c). The plasmon is given for light polarised along c, where the crystal conducts best. That polarisation's ε₁ first rises through zero at 0.80 eV, but with an ε₂ of 16 that is too damped to count as a plasmon. The lowest zero that is sharp, or has little loss, is the plasmon at 15.13 eV.", "Up to 8 eV, the mean ε₂ of the transitions between bands has local peaks of 34 at 1.1 eV, 24 at 2.5 eV and 16 at 4.4 eV. For light polarised along c, the ε₂ of the transitions between bands is already over 1 at 0.3 eV, the lowest energy that is looked at, so no onset is given. A clear window, in which it stays under 1 just above the plasmon, is looked for only where the plasmon lies under 5 eV.", "Between 0.5 and 5 eV, a small sphere of it in water absorbs with its most prominent peak at 3.91 eV, where its cross-section for each volume is 36 μm² per μm³ and ε is −0.08 + 9.3i for the polarisation that absorbs most. By 5 eV that cross-section has risen further, to 46. The sphere's plasmon needs ε₁ near −3.5 and a small ε₂.", "From 1.06 eV to 1.93 eV, ε₁ is negative for one polarisation and positive for another, and that is the widest of several such stretches. But to count as hyperbolic it has to be larger in size than ε₂ in both, and no such range is 0.05 eV wide. Within that stretch it comes nearest at 1.44 eV, where ε is 10 + 25i across c and −7.5 + 25i along c."]}, "run_times": {"this_property": ["r²SCAN single point with independent-particle optics (6 atoms, 700 k-points, 93 bands, k·p interpolation between the k-points): 88 s on 4 vCPUs (Intel Xeon)."]}}